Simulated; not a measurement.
{"formula": "Y3Si", "space_group": "Pnma", "property": "Raman spectrum", "method": {"name": "harmonic modes at Γ, from force constants by displacements in r²SCAN", "program": "The DFT code, with our own scripts for the modes and their symmetries", "known_error": "In our tests on 8 metals, half of 23 measured Raman lines were met within 2.1%, but three were 13 to 15% off."}, "notes": ["Only a few kinds of bond are examined in naming a mode's motion, so it may also stretch others.", "The lines' areas aren't calculated.", "Scattering by magnons is left out.", "The k-points can move a metal's low modes far: in our tests a denser mesh raised one by half in one metal, and made a large imaginary one real in another.", "The remaining notes are on the crystal's structure and ground state.", "r²SCAN can give a metal moments that are too large, or that the real one lacks, and can choose the wrong order."], "caution": "Some of these results are doubtful; see the notes after them.", "structure": {"cell": {"a": 7.669, "b": 9.226, "c": 6.348}, "sites": [["Y", "4c", 0.0331, 0.25, 0.1347], ["Y", "8d", 0.1769, 0.0578, 0.6516], ["Si", "4c", 0.376, 0.25, 0.9346]], "relaxed_in": "r²SCAN", "starting_structure": "a calculated one from the Open Quantum Materials Database"}, "values": {"lines_allowed_by_symmetry": 24, "strongest_line_cm-1": null, "strongest_line_percent_of_area": null, "strongest_line_efficiency_1e-9_per_cm_per_sr": null, "total_efficiency_1e-9_per_cm_per_sr": null, "lines": [{"frequency_cm-1": 62, "symmetry": "B1g", "kinetic_energy_and_motion": "Y 100%"}, {"frequency_cm-1": 63, "symmetry": "B3g", "kinetic_energy_and_motion": "Y 97%"}, {"frequency_cm-1": 73, "symmetry": "Ag", "kinetic_energy_and_motion": "Y 98%"}, {"frequency_cm-1": 84, "symmetry": "B2g", "kinetic_energy_and_motion": "Y 98%"}, {"frequency_cm-1": 101, "symmetry": "B1g", "kinetic_energy_and_motion": "Y 97%"}, {"frequency_cm-1": 102, "symmetry": "B2g", "kinetic_energy_and_motion": "Y 83%, Si 17%"}, {"frequency_cm-1": 103, "symmetry": "Ag", "kinetic_energy_and_motion": "Y 98%"}, {"frequency_cm-1": 105, "symmetry": "B3g", "kinetic_energy_and_motion": "Y 99%"}, {"frequency_cm-1": 114, "symmetry": "Ag", "kinetic_energy_and_motion": "Y 90%"}, {"frequency_cm-1": 122, "symmetry": "B2g", "kinetic_energy_and_motion": "Y 94%"}, {"frequency_cm-1": 122, "symmetry": "B1g", "kinetic_energy_and_motion": "Y 99%"}, {"frequency_cm-1": 128, "symmetry": "B3g", "kinetic_energy_and_motion": "Y 88%"}, {"frequency_cm-1": 129, "symmetry": "B2g", "kinetic_energy_and_motion": "Y 99%"}, {"frequency_cm-1": 136, "symmetry": "Ag", "kinetic_energy_and_motion": "Y 90%"}, {"frequency_cm-1": 139, "symmetry": "B1g", "kinetic_energy_and_motion": "Y 100%"}, {"frequency_cm-1": 143, "symmetry": "Ag", "kinetic_energy_and_motion": "Y 98%"}, {"frequency_cm-1": 150, "symmetry": "B3g", "kinetic_energy_and_motion": "Y 98%"}, {"frequency_cm-1": 175, "symmetry": "B2g", "kinetic_energy_and_motion": "Y 99%"}, {"frequency_cm-1": 230, "symmetry": "Ag", "kinetic_energy_and_motion": "Si 86%; stretches Y–Si"}, {"frequency_cm-1": 236, "symmetry": "B2g", "kinetic_energy_and_motion": "Si 78%, Y 22%; stretches Y–Si"}, {"frequency_cm-1": 237, "symmetry": "B1g", "kinetic_energy_and_motion": "Si 96%; stretches Y–Si"}, {"frequency_cm-1": 244, "symmetry": "B3g", "kinetic_energy_and_motion": "Si 83%, Y 17%; stretches Y–Si"}, {"frequency_cm-1": 281, "symmetry": "Ag", "kinetic_energy_and_motion": "Si 87%; stretches Y–Si"}, {"frequency_cm-1": 289, "symmetry": "B2g", "kinetic_energy_and_motion": "Si 95%; stretches Y–Si"}], "optical_modes_by_where_symmetry_allows_them": {"Raman": "7Ag + 5B1g + 7B2g + 5B3g", "infrared": "6B1u + 4B2u + 6B3u", "neither Raman nor infrared": "5Au"}}, "ground_state": {"method": "r²SCAN", "program": "dft", "energy_above_hull_meV_per_atom": 24, "magnetic_order": "ferromagnetic", "kind_of_order_is_decided_in_this_method": false}, "notes_on_the_results": {"notes": ["In r²SCAN the crystal has no gap, so any laser would be in resonance.", "Its harmonic spectrum, by frozen waves, has a mode of 325i cm⁻¹ at Γ. Harmonic force constants are symmetric, but those from this crystal's frozen waves depart from that by up to 0.77 eV/Å², where under 0.01 is usual. So the waves' forces are unsound, perhaps because the electrons didn't keep one state as the atoms moved, and they don't show whether the crystal would distort. The same may have spoilt the numbers here. r²SCAN can invent an imaginary mode in a magnetic metal: in our test it gave a stable ferromagnet (hcp Co) a large one, in two programs. In those waves only one wavevector has an imaginary mode, as in that test, so it may well be invented, and the same error may be in the other modes.", "The remaining notes are on the crystal's structure and ground state.", "The magnetic order is undecided, since the lowest states are too close to rank with confidence."]}, "run_times": {"this_property": ["r²SCAN finite-difference Γ-point phonons with their ground state (16 atoms, 200 k-points, spin-polarised): 13 min on 16 vCPUs (AMD EPYC)."]}}